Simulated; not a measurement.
{"step": "Al(C2H5)* → Al* + C2H5*", "face": "IrAl(110)", "about": "Part of a network of reactions for the thermal atomic layer deposition of IrAl on itself. The slab was cut from the crystal at rev-vdW-DF2's lattice (a = 3.006 Å), and is 6.5 Å thick, with its lowest 50% of atoms held and Al and Ir outermost. In rev-vdW-DF2 it had the lowest surface energy, by only 1 to 3%, of 8 endings of 5 low-index faces that aren't polar, each in its smallest cell, at chemical potentials midway between those of the film's equilibria with its two neighbouring solids. In rev-vdW-DF2's tests of this slab with Cl, CO and an adatom, a finer k-mesh than the energies' moved an energy of adsorption by up to 0.04 eV (2.2%), a wider cell (where the site was the same) by 0.02 eV (1.0%), and more held layers by 0.08 eV (4.1%), where the percentages are of those energies' mean size.", "method": "Plane-wave PAW DFT in our DFT code. rev-vdW-DF2 made the structures and vibrations, from starts that learned potentials proposed, and r²SCAN+rVV10, optB88-vdW and RPBE are single points on those structures. optB88-vdW is close kin to rev-vdW-DF2, so their agreement shows little, and RPBE has no dispersion, so it binds large fragments too weakly. A star marks what is adsorbed. Each fragment is alone in its cell on a clean face, where a film that grows is crowded and rough. Energies are electronic, with no zero-point energy unless they say so. The slab is Al32Ir32, with its lowest 32 atoms held, in a cell of 1.02 nm² by 25 Å, with a dipole correction. Its k-mesh is 2×2 shifted for structures and 3×3 for energies, which are extrapolated from a Gaussian smearing of 0.2 eV. Each energy had a search for lower electronic states. rev-vdW-DF2's also tested for a magnet, and the other methods have spin only where it found one. Wavenumbers are with the slab held still, so by the reduced mass the stretch of a bond to one of its atoms is too low, by up to about half where that atom is much the lighter. Reactants and products are each at their lowest found, and apart, from runs that aren't among those timed here. Atoms count as bonded within 1.22 times the sum of their covalent radii plus 0.1 Å, and hollows of different stacking aren't told apart.", "search": "The learned potential PET-MAD began 18 scans and 40 guesses with the bonds half made, and refined the lowest, which it also tried at 24 other places. Another learned potential climbed from 32 copies of the lowest tops. DFT tried 4 of the lowest paths, and a lower one may exist. Moves between sites and conformers are taken to be faster than the step. One calculator jumped between all these structures, which is the likely cause of any warning on its trajectory's energy.", "known_errors": ["Against 15 barriers of small molecules on Ru, Rh, Ir and NiAl, derived from measurements (three are those of functionals that match molecular beams, one of them RPBE), the mean absolute error was 0.41 eV (46% of the mean size) in rev-vdW-DF2, 0.50 (55%) in r²SCAN+rVV10, 0.35 (39%) in optB88-vdW and 0.16 (18%) in RPBE. On average rev-vdW-DF2 put the 7 from the gas 0.56 eV (77%) too low, the 5 splittings on the surface 0.29 eV (31%) too low and the 3 recombinations 0.28 eV (22%) too high. In rev-vdW-DF2, 29 differences between them of over 0.2 eV (0.87 on average) were 58% off, and 86% had the right sign. So rev-vdW-DF2 missed our pass mark (0.2 eV and 25%, with differences under 50% off and 85% right in sign). RPBE met it. Trends between faces are barely tested. No measured case had a halogen, a precursor or a large ligand, or was on Mo or a silicide.", "In all 26 whole reactions that were checked against tabulated enthalpies (of metal halides, carbonyls and RuO₄), all four methods put the way from the gaseous precursor to the film too far uphill, by a mean 1.6 to 1.9 eV a molecule (47% to 57% of the mean size). Their spread doesn't show this error, and how it's shared among the steps is unknown.", "A random 162 steps were searched again on PET-MAD alone, about three times as hard and from another seed. In rev-vdW-DF2 its top was over 0.1 eV lower (about 14% of a typical barrier) in 24, and that much higher in 11. Only 10 of the lower ones were converged saddles that lead to the products, and those were at most 0.5 eV lower.", "As a test of the program alone, VASP made r²SCAN+rVV10 single points on the same structures for 1099 steps of smaller fragments without spin. Its barriers differed from our DFT code's by a mean 0.004 eV (0.6% of their mean size), and by at most 0.03."], "outcome": "The top is a saddle that was converged on DFT's forces, with a negative curvature along its mode. DFT relaxations from its two sides gave the structures before and after it. Those could stop at 0.05 eV/Å, so either may be a shelf and no true minimum.", "top_above_the_reactants_eV": {"rev-vdW-DF2": 1.51, "r²SCAN+rVV10": 1.75, "optB88-vdW": 1.55, "RPBE": 1.94, "range": "0.43 eV, 25% of their mean size (0.24 eV without RPBE)"}, "reaction_energy_eV": {"rev-vdW-DF2": 0.7, "r²SCAN+rVV10": 0.79, "optB88-vdW": 0.75, "RPBE": 1.09, "range": "0.39 eV, 47% of their mean size (0.09 eV without RPBE)", "signs": "agree"}, "rates": {"about": "By transition-state theory, at kT/h over the highest in free energy of the top and the two sides, with no tunnelling, diffusion or count of equivalent paths. Where two fragments meet, a constant is per site, and is to be multiplied by both coverages. The adsorbate's atoms vibrate harmonically on a rigid slab, with imaginary modes and those under 50 cm⁻¹ raised to that, which understates the entropy of what is loosely bound.", "°C": [200, 300, 400], "forward": {"rev-vdW-DF2_zero_point_change_to_the_top_eV": -0.04, "rev-vdW-DF2_prefactor_over_the_top_at_300_°C_per_s": "1.5e+12", "log10_rate_constant_per_s": {"rev-vdW-DF2": [-3.5, -0.8, 1.2], "r²SCAN+rVV10": [-6.0, -2.8, -0.6], "optB88-vdW": [-3.9, -1.1, 0.9], "RPBE": [-8.0, -4.5, -2.0], "range": [4.5, 3.7, 3.2], "range_without_RPBE": [2.5, 2.0, 1.8]}}, "backward": {"rev-vdW-DF2_zero_point_change_to_the_top_eV": -0.05, "rev-vdW-DF2_prefactor_over_the_top_at_300_°C_per_s": "4.4e+12", "log10_rate_constant_per_s": {"rev-vdW-DF2": [4.5, 5.9, 7.0], "r²SCAN+rVV10": [2.9, 4.6, 5.8], "optB88-vdW": [4.6, 6.0, 7.0], "RPBE": [4.1, 5.6, 6.7], "range": [1.7, 1.4, 1.2], "range_without_RPBE": [1.7, 1.4, 1.2]}}}, "in_rev-vdW-DF2": {"apart": {"Al(C2H5)*": "Al to 2 Al and 2 Ir", "Al*": "Al to 2 Al and 2 Ir", "C2H5*": "C to 1 Ir"}, "along_the_path": {"before": {"eV_against_the_top_on_the_structures_mesh": -0.19, "parting_Al1–C2_Å": 2.18, "bonded": "Al to 2 Al and 2 Ir; C to 1 Ir"}, "top": {"eV_against_the_top_on_the_structures_mesh": 0.0, "parting_Al1–C2_Å": 2.69, "bonded": "Al to 1 Al and 1 Ir; C to 1 Ir"}, "after": {"eV_against_the_top_on_the_structures_mesh": -0.81, "parting_Al1–C2_Å": 4.63, "bonded": "Al to 2 Al and 2 Ir; C to 1 Ir"}}, "at_the_top": {"bonds_to_the_slab_Å": {"Al1–Ir(s)": [2.37], "Al1–Al(s)": [3.12], "C2–Ir(s)": [2.19]}, "own_bonds_Å": {"C2–H3": 1.12, "C2–H4": 1.1, "C2–C5": 1.53, "C5–H6": 1.11, "C5–H7": 1.1, "C5–H8": 1.1}, "bader_charge_e": 0.68, "bader_charges_e": {"Al1": 1.01, "C2": -0.19, "H3": -0.11, "H4": 0.01, "C5": 0.01, "H6": -0.04, "H7": -0.01, "H8": 0.0}, "work_function_eV": {"clean": 5.22, "with_it": 4.58}, "d_band_centre_of_the_bonded_atoms_when_clean_eV": -1.69, "largest_move_of_a_slab_atom_Å": 0.23, "wavenumbers_cm-1": "76i 32 75 93 175 235 282 299 425 605 884 949 978 1151 1190 1358 1388 1403 1427 2645 2862 2922 2937 2964", "structure_Å": "Al1 0.00 0.00 2.08; C2 1.59 2.17 2.14; H3 0.59 2.01 2.63; H4 1.75 3.25 2.32; C5 2.65 1.40 2.92; H6 2.56 0.30 2.82; H7 3.67 1.65 2.58; H8 2.60 1.64 4.00; Al(s) -1.23 1.87 -0.09; Ir(s) -0.35 -0.65 -0.17; Ir(s) 1.44 1.87 -0.02"}}, "run_times": ["a search for a fragment's poses with the learned potential PET-MAD (72 atoms): 413 s on 16 vCPUs (Intel Xeon).", "a search for a step's saddles with the learned potential PET-MAD (72 atoms): 594 s on 16 vCPUs (AMD EPYC).", "rev-vdW-DF2 search for a saddle and its ends in our DFT code, with the learned potential PET-MAD choosing the steps, 2 runs (72 atoms): 536 to 832 s each on 16 vCPUs (AMD EPYC, Intel Xeon).", "rev-vdW-DF2 relaxation of a slab in our DFT code (64 atoms): 18 s on 16 vCPUs (AMD EPYC).", "rev-vdW-DF2 single point on a slab in our DFT code, with a search for lower electronic states, 3 runs (64 to 72 atoms): 13 to 330 s each on 16 vCPUs (AMD EPYC, Intel Xeon).", "r²SCAN+rVV10 single point on a slab in our DFT code, with a search for lower electronic states, 2 runs (64 to 72 atoms): 79 to 177 s each on 16 vCPUs (AMD EPYC).", "optB88-vdW single point on a slab in our DFT code, with a search for lower electronic states, 2 runs (64 to 72 atoms): 30 to 68 s each on 16 vCPUs (AMD EPYC, Intel Xeon).", "RPBE single point on a slab in our DFT code, with a search for lower electronic states, 2 runs (64 to 72 atoms): 19 to 27 s each on 16 vCPUs (AMD EPYC).", "searches for saddles and their ends with a learned potential, and not DFT (72 atoms): 28 s on one shared H100.", "rev-vdW-DF2 force constants of an adsorbate by finite differences in our DFT code, 2 runs (72 atoms): 305 to 520 s each on 16 vCPUs (AMD EPYC, Intel Xeon)."]}